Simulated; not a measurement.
{"formula": "CaScMg6", "space_group": "P4/mmm", "property": "magnetic moments under pressure", "method": {"name": "r²SCAN, from cells of slightly less and more volume with the shape and atoms relaxed, at 0 K", "program": "dft", "known_error": "In our tests of r²SCAN on three strongly magnetic metals, the net moment's fall with pressure was within 12% of the measured one in two of them, but three times too small in YFe₂, and in 29 crystals whose d ln m/d ln V was 1 or more, another meta-GGA found no magnetic order in half, and typically differed by a factor of two in the rest."}, "caution": "The crystal's structure or ground state is in some doubt; see the notes after the results.", "values": {"log_moment_slope_with_log_volume": 0.86, "hydrostatic_bulk_modulus_GPa": 37.1}, "structure": {"cell": {"a": 4.621, "c": 9.314}, "sites": [["Ca", "1a", 0, 0, 0], ["Sc", "1b", 0, 0, 0.5], ["Mg", "1c", 0.5, 0.5, 0], ["Mg", "1d", 0.5, 0.5, 0.5], ["Mg", "4i", 0, 0.5, 0.2629]], "relaxed_in": "r²SCAN", "starting_structure": "a calculated one from the Alexandria database"}, "ground_state": {"method": "r²SCAN", "program": "dft", "energy_above_hull_meV_per_atom": 51, "magnetic_order": "antiferromagnetic", "kind_of_order_is_decided_in_this_method": false}, "notes_on_the_results": {"notes": ["With 2% less and more volume (steps of 0.02 in ln V), and the shape and atoms relaxed, in the same magnetic order, the pressure changes by +0.77 and −0.71 GPa, which is a bulk modulus of 37.1 GPa. Each 1% of volume changes a by 0.33% and c by 0.34%.", "The integral of the spin density's size, which is 0.10 μB per atom, changes by −1.71% when squeezed and by +1.71% when stretched, so d ln m/d ln V is 0.86.", "The remaining notes are on the crystal's structure and ground state.", "The magnetic order is undecided, since the lowest states are too close to rank with confidence. Only some starts reach its moments, and DFT often gives such a metal moments that the real one lacks, so this one's may not be real."]}, "run_times": {"this_property": ["r²SCAN relaxation in a fixed cell, 5 runs (16 atoms, 243 k-points, spin-polarised): from 23 s (1 step) to 64 s (3 steps) on 16 vCPUs (Intel Xeon), summing to 3.4 min."]}}